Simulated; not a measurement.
{"film": "borophosphosilicate glass with three B and two P to 14 Si", "guest": "Ge", "method": "Plane-wave PAW DFT in our DFT code, at Γ, in fixed periodic cells with one added atom of the guest. Many starts were proposed by a learned potential, and r²SCAN found every structure here, with a cutoff of 330 eV, coarse grids and a held total spin. Energies are single points at those structures, with a free spin and the program's search for lower electronic states, in r²SCAN, r²SCAN+rVV10 and PBEsol at 570 eV, and in HSE06 and DD-PBE0 at 510 eV. (The cutoffs are smooth, and the program's warnings quote their upper ends, 10% higher.) Another method may prefer another site, spin or path than r²SCAN's. DD-PBE0 is PBE0 with 1/ε∞ of exact exchange, here 0.46. A full shell with a wide gap was tested for a magnetic state only in r²SCAN. There is no spin–orbit coupling, and no thermal or zero-point term. A cell's highest filled and lowest empty Kohn–Sham levels are given where they lie at the guest, shifted for its images, which can put them outside the gap.", "cells": "The film is modelled by 5 periodic cells, with no surface, which were chosen from 12 for a low energy and a wide gap. Each was built from chosen groups, with no dangling bond, by Wooten, Winer and Weaire's bond switching on our own rough springs, at a chosen 2.18 g/cm³, so its chemistry is assumed, and a deposited film has more defects. The learned potential PET-MAD-S 1.6 then relaxed each, with or without a brief anneal, and kept whichever of 40 or more local disturbances lowered it, and r²SCAN+rVV10 relaxed it to zero stress. This record uses 2 of them.", "check_against_measurements": "We found no measured energy of solution or charge level to check these against. Ten ions' bonds in silica, two silicate glasses and As₂Se₃ were a mean of 3.7% from those in X-ray absorption, and mostly too long, which missed our mark of 3%. The measured ions have compensating charges nearby, which these lack, and six are in a glass of another composition.", "known_errors": "Cells scatter by a median 0.14 eV, and in 10 trials another seed's first search moved the stablest energy by a mean of 0.15 eV (each about 6% of a typical one), and at worst by 0.65 eV. In cells four times as large, 9 energies at charge +1 moved by a mean of 0.02 eV (about 1%), 16 at +2 by 0.10 eV (2%), and 10 at higher charges by 0.25 eV (5%), and at worst by 0.53 eV. About a tenth of charged sites have a potential that is centred away from the guest, and can be further off. VASP's r²SCAN, at the same structures, differed from 21 energies of solution by a mean of 0.04 eV (1.5%). A search twice as hard found a site over 0.1 eV lower for 16 of 81 charges, and ended that much higher for 3. Real films have rarer and deeper sites, and other defects, than a few small cells do, and their density may differ.", "film_alone": {"atoms_in_a_cell": {"Si": 28, "B": 6, "P": 4, "O": 75}, "density_g_per_cm3": 2.26, "r²SCAN_permittivity_at_Γ_as_a_median_of_three_cells": {"static": 3.95, "optical": 2.19}, "gap_at_Γ_eV": {"r²SCAN": 5.89, "r²SCAN+rVV10": 5.76, "PBEsol": 5.25, "HSE06": 7.01, "DD-PBE0": 9.91}}, "definitions": "An energy of solution is that of moving one atom from its own crystal (diamond-type Ge, relaxed in each semilocal method on a dense mesh), or from the vacuum, to the lowest site found in a cell. Any electrons go to or from the middle of that method's gap. A real contact sets another Fermi level, and each eV higher adds the charge × 1 eV, so a negative energy needn't mean that the metal dissolves. A charge is the whole cell's, and needn't be the guest's oxidation state. Its images are corrected by Kumagai and Oba's scheme. Charges from 0 to +3 were tried. A learned potential relaxed over 100 starts in a cell, in its voids and its bonds, and at each charge r²SCAN relaxed the lowest few and some others. The guest replaces no atom, so a slow reaction with the film could end lower. A charge has values only if r²SCAN leaves no loose electron, hole or spin in the film in at least half of the cells, though the film's own bonds may take up or give a pair of electrons. A level under 0 or over the gap lies in a band. Two of the film's atoms count as bonded up to 0.33 Å over their covalent radii's sum, unless both are Si, Ge, B or P and they share two or more N, O or C neighbours. A bond is listed as broken or made only if their distance also changes by over 0.5 Å, and a metal's contacts with metals, Si or Ge aren't listed.", "stablest_charge_at_mid-gap": {"r²SCAN": "0", "r²SCAN+rVV10": "0", "PBEsol": "0", "HSE06": "0", "DD-PBE0": "0"}, "its_mean_energy_of_solution_eV": {"from_its_crystal": {"r²SCAN": 1.21, "r²SCAN+rVV10": 1.08, "PBEsol": 1.11}, "from_the_free_atom": {"r²SCAN": -2.67, "r²SCAN+rVV10": -2.97, "PBEsol": -3.04, "HSE06": -2.41, "DD-PBE0": -2.29}}, "references'_moments_μB": {"the_free_atom": 2.0}, "mean_charge_levels_over_the_valence_edge_eV": {"r²SCAN": {"+3/+2": -1.55, "+2/0": 2.23}, "r²SCAN+rVV10": {"+3/+2": -1.53, "+2/0": 2.22}, "PBEsol": {"+3/+2": -1.72, "+2/0": 2.01}, "HSE06": {"+3/+2": -0.99, "+2/0": 3.14}, "DD-PBE0": {"+3/+2": 0.69, "+2/0": 4.93}}, "methods_agree_on": {"the_stablest_charge": true, "the_sign_from_its_crystal": true, "the_sign_from_the_free_atom": true}, "by_charge": {"0": {"mean_from_its_crystal_eV": {"r²SCAN": 1.21, "r²SCAN+rVV10": 1.08, "PBEsol": 1.11}, "mean_from_the_free_atom_eV": {"r²SCAN": -2.67, "r²SCAN+rVV10": -2.97, "PBEsol": -3.04, "HSE06": -2.41, "DD-PBE0": -2.29}, "r²SCAN_lowest_sites": {"cell 1": {"from_its_crystal_eV": 1.3, "film's_bonds_changed": {"broken": {"Si–O": 2, "P–O": 1}, "made": {"Si–O": 2}}, "neighbours_Å": "O 1.86, O 1.87, O 2.08", "guest's_Bader_charge_e": 1.41, "cell's_moment_μB": 0, "highest_filled_level": {"over_the_film's_valence_edge_eV": 1.16, "share_on_the_guest": 0.49}, "atoms_within_3.6_Å_of_the_guest_xyz": "O 1.70 0.69 -0.31; O 0.68 -1.15 1.31; O 0.23 -1.49 -1.44; O -0.19 2.21 1.81; B 2.60 1.04 0.61; O 0.34 1.08 -2.91; Si 1.34 -2.58 1.14; P -0.13 -2.92 -1.23; B -0.86 1.66 -2.66; O 2.24 1.58 1.86; O -0.91 2.69 -1.76; O 0.49 -3.52 0.05; O -2.62 2.33 0.64"}, "cell 2": {"from_its_crystal_eV": 1.11, "film's_bonds_changed": {"broken": {"P–O": 1}}, "neighbours_Å": "O 1.84, O 1.87, O 2.12", "guest's_Bader_charge_e": 1.41, "cell's_moment_μB": 0, "highest_filled_level": {"over_the_film's_valence_edge_eV": 1.82, "share_on_the_guest": 0.14}, "atoms_within_3.6_Å_of_the_guest_xyz": "O 1.39 0.37 -1.14; O -0.86 1.61 -0.37; O -0.95 -1.12 -1.52; Si 2.03 -0.23 -2.44; P -0.28 -2.05 -2.49; P -0.66 2.94 -1.21; O 1.17 -1.63 -2.82; O -2.90 -1.37 1.45; O 0.97 3.06 -1.44; O 0.43 -1.77 3.02; O -1.21 0.30 3.32"}}}, "+1": {"mean_from_its_crystal_eV": {"r²SCAN": 2.16, "r²SCAN+rVV10": 1.99, "PBEsol": 2.13}, "mean_from_the_free_atom_eV": {"r²SCAN": -1.72, "r²SCAN+rVV10": -2.07, "PBEsol": -2.02, "HSE06": -1.82, "DD-PBE0": -2.15}, "r²SCAN_lowest_sites": {"cell 1": {"from_its_crystal_eV": 2.18, "charge_correction_in_that_eV": 0.37, "film's_bonds_changed": {"broken": {"Si–O": 1}, "made": {"Si–O": 1}}, "neighbours_Å": "O 2.05, O 2.12", "guest's_Bader_charge_e": 0.79, "cell's_moment_μB": 1.0, "guest's_Hirshfeld_moment_μB": 0.75, "highest_filled_level": {"over_the_film's_valence_edge_eV": 2.81, "share_on_the_guest": 0.72}, "lowest_empty_level": {"over_the_film's_valence_edge_eV": 4.77, "share_on_the_guest": 0.64}, "atoms_within_3.6_Å_of_the_guest_xyz": "O 0.41 -1.74 -1.00; O 1.50 1.33 -0.68; P 2.07 2.34 0.26; O -3.15 -0.80 0.33; P 0.63 -3.16 -0.58; O 2.20 1.76 1.68; O -2.14 -1.51 -2.05; O -0.74 0.00 3.34; O -0.25 -0.19 -3.43"}, "cell 2": {"from_its_crystal_eV": 2.14, "charge_correction_in_that_eV": 0.4, "film's_bonds_changed": "none", "neighbours_Å": "O 2.03, O 2.11", "guest's_Bader_charge_e": 0.8, "cell's_moment_μB": 1.0, "guest's_Hirshfeld_moment_μB": 0.72, "highest_filled_level": {"over_the_film's_valence_edge_eV": 2.76, "share_on_the_guest": 0.7}, "lowest_empty_level": {"over_the_film's_valence_edge_eV": 4.68, "share_on_the_guest": 0.63}, "atoms_within_3.6_Å_of_the_guest_xyz": "O -0.03 1.86 -0.80; O -0.54 -0.91 -1.82; O -2.30 -1.57 1.02; O 1.65 0.91 -2.31; P 0.74 2.13 -2.06; O 1.01 -1.65 2.59; O -0.65 0.30 3.18; P 0.07 -1.91 -2.74; Si -3.33 -0.30 0.99; O -3.55 0.22 -0.51; O -2.87 0.90 1.97"}}}, "+2": {"mean_from_its_crystal_eV": {"r²SCAN": 2.64, "r²SCAN+rVV10": 2.42, "PBEsol": 2.35}, "mean_from_the_free_atom_eV": {"r²SCAN": -1.24, "r²SCAN+rVV10": -1.64, "PBEsol": -1.8, "HSE06": -1.69, "DD-PBE0": -2.24}, "r²SCAN_lowest_sites": {"cell 1": {"from_its_crystal_eV": 2.68, "charge_correction_in_that_eV": 1.52, "film's_bonds_changed": {"broken": {"Si–O": 1}, "made": {"Si–O": 1}}, "neighbours_Å": "O 1.94, O 2.00, O 2.35", "guest's_Bader_charge_e": 1.51, "cell's_moment_μB": 0, "lowest_empty_level": {"over_the_film's_valence_edge_eV": 2.75, "share_on_the_guest": 0.62}, "atoms_within_3.6_Å_of_the_guest_xyz": "O 0.62 -1.82 0.21; O 1.67 1.09 0.13; O -0.03 -0.50 -2.30; O -1.92 -1.78 -1.06; O -2.60 1.71 -0.62; P 2.21 2.01 1.21; Si -1.17 -1.71 -2.50; O -0.69 3.22 0.34; O -2.91 -1.02 1.27; P 0.84 -3.30 0.48; O 2.24 1.21 2.52"}, "cell 2": {"from_its_crystal_eV": 2.59, "charge_correction_in_that_eV": 1.62, "film's_bonds_changed": "none", "neighbours_Å": "O 1.95, O 1.98, O 2.25", "guest's_Bader_charge_e": 1.48, "cell's_moment_μB": 0, "lowest_empty_level": {"over_the_film's_valence_edge_eV": 3.08, "share_on_the_guest": 0.6}, "atoms_within_3.6_Å_of_the_guest_xyz": "O -0.53 -0.76 -1.71; O -0.32 1.84 -0.66; O -2.05 -0.52 0.75; O 1.44 1.27 -2.26; P 0.47 2.40 -1.84; O -1.00 -2.88 0.57; O 0.56 -1.18 2.82; P 0.09 -1.65 -2.78; O -0.61 1.15 3.01; Si -2.44 -2.14 0.49; Si -3.29 0.60 0.98"}}}, "+3": {"mean_from_its_crystal_eV": {"r²SCAN": 7.13, "r²SCAN+rVV10": 6.83, "PBEsol": 6.7}, "mean_from_the_free_atom_eV": {"r²SCAN": 3.25, "r²SCAN+rVV10": 2.77, "PBEsol": 2.55, "HSE06": 2.8, "DD-PBE0": 2.03}, "r²SCAN_lowest_sites": {"cell 1": {"from_its_crystal_eV": 7.09, "charge_correction_in_that_eV": 3.04, "film's_bonds_changed": {"broken": {"Si–O": 1}, "made": {"Si–O": 1}}, "neighbours_Å": "O 1.94, O 1.98, O 2.35", "guest's_Bader_charge_e": 1.51, "cell's_moment_μB": 1.0, "atoms_within_3.6_Å_of_the_guest_xyz": "O 0.60 -1.83 0.25; O 1.66 1.07 0.11; O -0.04 -0.53 -2.29; O -1.95 -1.81 -1.06; O -2.64 1.69 -0.59; P 2.20 1.98 1.20; Si -1.18 -1.74 -2.49; O -0.70 3.19 0.35; O -2.95 -1.02 1.26; P 0.84 -3.30 0.51; O 2.22 1.17 2.51"}, "cell 2": {"from_its_crystal_eV": 7.17, "charge_correction_in_that_eV": 3.24, "film's_bonds_changed": {"broken": {"Si–O": 2}, "made": {"Si–O": 2}}, "neighbours_Å": "O 1.76, O 1.77, O 2.08, O 2.46", "guest's_Bader_charge_e": 1.94, "cell's_moment_μB": 1.0, "guest's_Hirshfeld_moment_μB": 0.56, "lowest_empty_level": {"over_the_film's_valence_edge_eV": -0.64, "share_on_the_guest": 0.53}, "atoms_within_3.6_Å_of_the_guest_xyz": "O -1.55 0.70 0.44; O 1.26 1.22 0.27; O -0.33 0.43 -2.00; O -1.68 -1.29 -1.26; O 0.93 0.02 2.45; B -1.64 -0.18 -2.04; Si 1.69 1.32 1.84; B -2.16 1.67 1.21; O -1.85 -2.52 0.99; O 3.01 -1.27 0.78; Si 0.50 1.53 -3.01; O 1.77 2.05 -2.14; Si -2.74 -2.08 -0.25; O -1.48 2.47 2.07"}}}}, "doubts": ["Some of these results are doubtful; see the notes after them."], "notes_on_the_results": {"doubts": ["No lower charge than the stablest was tried.", "At charge +3 in cell 1, in r²SCAN, r²SCAN+rVV10, PBEsol, HSE06 and DD-PBE0, a hole lies in the film, or in a new bond between its anions.", "At charge +3 in cell 1, the program questions the state or energy in HSE06 (gap_may_close).", "At charge +3, the cells' sites rank quite differently in DD-PBE0 than in r²SCAN, so the mean there is probably too high, and its levels unsure."]}, "run_times": ["the guest's starting places, by geometry alone, 2 runs: 9 to 11 s each on 4 vCPUs (AMD EPYC 9755).", "relaxations with a learned potential, and not DFT, 16 runs (114 atoms): 5 to 22 s each on one shared H100.", "relaxations at each charge, in r²SCAN at the searches' cutoff, in our DFT code, 2 runs (114 atoms): 152 to 164 s each on one H100.", "single points in r²SCAN, then r²SCAN+rVV10, then PBEsol, with the search for lower states, in our DFT code, 10 runs (113 to 114 atoms): 68 to 390 s each on 8 vCPUs (AMD EPYC, AMD EPYC 9755, Intel Xeon).", "single points in HSE06, then DD-PBE0, with the search for lower states, in our DFT code, 2 runs (113 atoms): 15 to 17 s each on one H200.", "relaxations at each charge, in r²SCAN at the searches' cutoff, in our DFT code (114 atoms): 709 s on 4 vCPUs (AMD EPYC 9755).", "single points in HSE06, then DD-PBE0, with the search for lower states, in our DFT code, 8 runs (114 atoms): 16 to 68 s each on one H100.", "relaxations of the film with the guest taken out, in r²SCAN at the searches' cutoff, in our DFT code, 2 runs (113 atoms): 434 to 726 s each on 4 vCPUs (AMD EPYC 9755).", "single points in r²SCAN, with the search for lower states, in our DFT code, 2 runs (113 atoms): 120 to 177 s each on 8 vCPUs (AMD EPYC 9755).", "the free atom in r²SCAN, in our DFT code (1 atoms): 193 s on 8 vCPUs (AMD EPYC).", "the free atom in r²SCAN+rVV10, in our DFT code (1 atoms): 156 s on 8 vCPUs (AMD EPYC).", "the free atom in PBEsol, in our DFT code (1 atoms): 48 s on 8 vCPUs (AMD EPYC).", "the free atom in HSE06, in our DFT code (1 atoms): 116 s on 8 vCPUs (AMD EPYC).", "the free atom in DD-PBE0, in our DFT code (1 atoms): 247 s on 8 vCPUs (Intel Xeon).", "the guest's own crystal, relaxed in r²SCAN, in our DFT code (2 atoms): 9 s on 8 vCPUs (AMD EPYC).", "the guest's own crystal, relaxed in r²SCAN+rVV10, in our DFT code (2 atoms): 16 s on 8 vCPUs (AMD EPYC).", "the guest's own crystal, relaxed in PBEsol, in our DFT code (2 atoms): 8 s on 8 vCPUs (AMD EPYC)."]}